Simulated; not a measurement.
{"formula": "Co2MnNb4Se12", "space_group": "C2/m", "property": "Bader charges", "method": {"name": "r²SCAN+rVV10, with Bader's analysis of the density", "program": "our DFT code", "known_error": "In our tests on over 100 crystals, our DFT code's and VASP's mean charges of an element differed by 0.01 e in the median, and by about 0.3 e at most, in perchlorates, where our DFT code's match a calculation with all the electrons."}, "notes": ["Sites are numbered by element in the order of the structure's list, and are given only where an element's atoms differ by 0.05 e or more.", "A Bader charge is not an oxidation state: in a salt it's usually smaller, and in an alloy it also counts how the atoms share the space.", "Our own script averages the atoms' charges, and gives any maximum of the density on a bond between two like atoms of a non-metal or metalloid to those atoms.", "Electrons between the atoms, as in an electride, count as an atom's unless the density has a maximum there.", "The remaining notes are on the crystal's structure and ground state.", "Without a U, r²SCAN+rVV10 can turn an insulating sulfide or selenide with moments into a metal, as r²SCAN did GaV₄S₈ in our tests, though most such metals had no gap in HSE06 either.", "r²SCAN+rVV10 can give a metal moments that are too large, or that the real one lacks, and can choose the wrong order."], "structure": {"cell": {"a": 13.126, "b": 3.402, "c": 19.168, "beta": 109.11}, "sites": [["Co", "4i", 0.2259, 0, 0.2806], ["Mn", "2a", 0, 0, 0], ["Nb", "4i", 0.2605, 0, 0.5943], ["Nb", "4i", 0.3818, 0, 0.8527], ["Se", "4i", 0.0409, 0, 0.8866], ["Se", "4i", 0.1266, 0, 0.4529], ["Se", "4i", 0.1897, 0, 0.0709], ["Se", "4i", 0.1899, 0, 0.7659], ["Se", "4i", 0.3742, 0, 0.3892], ["Se", "4i", 0.4038, 0, 0.721]], "relaxed_in": "r²SCAN+rVV10", "starting_structure": "a calculated one from the Open Quantum Materials Database"}, "values": {"mean_charges_e": {"Co": 0.26, "Mn": 0.87, "Nb": 1.58, "Se": -0.64}, "charges_of_unlike_sites_e": {"Nb1": 1.63, "Nb2": 1.53, "Se1": -0.73, "Se2": -0.78, "Se3": -0.71, "Se4": -0.43, "Se5": -0.58, "Se6": -0.63}, "mean_basin_volumes_Å3": {"Co": 11.2, "Mn": 13.4, "Nb": 13.1, "Se": 26.3}}, "ground_state": {"method": "r²SCAN+rVV10", "program": "our DFT code", "energy_above_hull_meV_per_atom": 28, "magnetic_order": "ferrimagnetic"}, "run_times": {"this_property": ["Our DFT code, r²SCAN+rVV10 single point with Bader charges (38 atoms, 162 k-points, spin-polarised): 21 min on 32 vCPUs (Intel Xeon)."]}}